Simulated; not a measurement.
{"formula": "Cu3CrS4", "space_group": "I-42m", "property": "Bader charges", "method": {"name": "r²SCAN, with Bader's analysis of the density", "program": "our DFT code", "known_error": "In our tests on over 100 crystals, our DFT code's and VASP's mean charges of an element differed by 0.01 e in the median, and by about 0.3 e at most, in perchlorates, where our DFT code's match a calculation with all the electrons."}, "notes": ["A Bader charge is not an oxidation state: in a salt it's usually smaller, and in an alloy it also counts how the atoms share the space.", "Our own script averages the atoms' charges, and gives any maximum of the density on a bond between two like atoms of a non-metal or metalloid to those atoms.", "Electrons between the atoms, as in an electride, count as an atom's unless the density has a maximum there.", "The remaining notes are on the crystal's structure and ground state.", "Without a U, r²SCAN can turn an insulating sulfide or selenide with moments into a metal, as r²SCAN did GaV₄S₈ in our tests, though most such metals had no gap in HSE06 either.", "r²SCAN can give a metal moments that are too large, or that the real one lacks, and can choose the wrong order."], "values": {"mean_charges_e": {"Cu": 0.62, "Cr": 1.35, "S": -0.8}, "mean_basin_volumes_Å3": {"Cu": 13.0, "Cr": 10.8, "S": 22.8}}, "structure": {"cell": {"a": 5.22, "c": 10.332}, "sites": [["Cu", "2a", 0, 0, 0], ["Cu", "4d", 0, 0.5, 0.25], ["Cr", "2b", 0, 0, 0.5], ["S", "8i", 0.2432, 0.2432, 0.3773]], "relaxed_in": "r²SCAN", "starting_structure": "a calculated one from the Alexandria database"}, "ground_state": {"method": "r²SCAN", "program": "our DFT code", "energy_above_hull_meV_per_atom": 55, "magnetic_order": "ferromagnetic"}, "notes_on_the_results": {"notes": ["The remaining notes are on the crystal's structure and ground state.", "Another structure of this formula, one built by analogy with a form of Cu₃VS₄, in space group P-43m, lies 9 meV per atom below the crystal."]}, "run_times": {"this_property": ["Our DFT code, r²SCAN single point with Bader charges (8 atoms, 784 k-points, spin-polarised): 1.8 min on 4 vCPUs (Intel Xeon)."]}}